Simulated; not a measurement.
{"formula": "C7H7NO3S", "space_group": "P-1", "property": "relaxed structure and formation energy", "method": {"name": "r²SCAN+rVV10", "program": "dft", "known_error": "On molecular and organic crystals with hydrogen in our tests, none with a Hubbard U, it put 14 formation energies 0.1 eV per atom below their measured enthalpies, and made volumes 5% too small, on average. Its competing phases and elements may have used any of our builds. Put on one zero, their energies agreed within 0.13 meV per atom in nine of ten, but about one magnetic run in fifty ended in another state."}, "notes": ["The hull is built from a list of measured and predicted phases of these elements, in the same method. Most of those were relaxed by a learned potential and then loosely by DFT, which in a few left the potential's cell as it was.", "The formation energy leaves out zero-point energy, which matters with so much hydrogen.", "The cohesive energy is relative to free atoms, and not to free molecules.", "An organic compound can lie far above the hull and still keep, since its bonds change only over high barriers.", "The groups are judged by their atoms' distances, and leave out bonds to metals.", "A label such as C1 counts that element's sites, in the structure's order.", "The formation energy is relative to graphite, H₂ molecules, O₂ molecules, N₂ molecules and orthorhombic S₈.", "Our list of phases has no other structure of this formula, so none was compared."], "caution": "Some of these results are doubtful; see the notes after them.", "structure": {"cell": {"a": 6.056, "b": 7.651, "c": 7.927, "alpha": 85.16, "beta": 88.26, "gamma": 86.58}, "sites": [["C", "2i", 0.073, 0.2441, 0.2687], ["C", "2i", 0.0889, 0.2907, 0.5619], ["C", "2i", 0.1135, 0.7826, 0.4025], ["C", "2i", 0.1314, 0.8279, 0.697], ["C", "2i", 0.1842, 0.3055, 0.3996], ["C", "2i", 0.2245, 0.8428, 0.5345], ["C", "2i", 0.3738, 0.7083, 0.9644], ["H", "2i", 0.1449, 0.2505, 0.1415], ["H", "2i", 0.1828, 0.7935, 0.2751], ["H", "2i", 0.2324, 0.6355, 0.0124], ["H", "2i", 0.342, 0.3641, 0.3795], ["H", "2i", 0.3813, 0.9021, 0.5101], ["H", "2i", 0.4686, 0.6354, 0.8718], ["H", "2i", 0.4749, 0.7397, 0.0677], ["O", "2i", 0.1234, 0.3422, 0.8425], ["O", "2i", 0.3842, 0.4216, 0.6645], ["O", "2i", 0.4655, 0.0063, 0.7841], ["N", "2i", 0.2071, 0.3556, 0.6989], ["S", "2i", 0.2713, 0.9165, 0.8648]], "relaxed_in": "r²SCAN+rVV10", "before_relaxation": {"source": "a measured one from the Crystallography Open Database", "space_group": "P-1", "cell": {"a": 6.152, "b": 7.855, "c": 7.994, "alpha": 83.68, "beta": 89.32, "gamma": 88.43}, "sites": [["C", "2i", 0.0723, 0.244, 0.2745], ["C", "2i", 0.0862, 0.2918, 0.5627], ["C", "2i", 0.1127, 0.7828, 0.4024], ["C", "2i", 0.1294, 0.8293, 0.693], ["C", "2i", 0.1819, 0.3066, 0.4041], ["C", "2i", 0.2219, 0.844, 0.5334], ["C", "2i", 0.3715, 0.7157, 0.9611], ["H", "2i", 0.1341, 0.251, 0.1646], ["H", "2i", 0.1728, 0.7918, 0.2918], ["H", "2i", 0.2501, 0.6444, 0.0033], ["H", "2i", 0.3191, 0.3583, 0.3849], ["H", "2i", 0.3591, 0.8955, 0.5138], ["H", "2i", 0.4571, 0.6566, 0.8798], ["H", "2i", 0.4641, 0.7366, 0.0553], ["O", "2i", 0.1208, 0.3423, 0.8416], ["O", "2i", 0.3776, 0.426, 0.6673], ["O", "2i", 0.4569, 0.01, 0.7809], ["N", "2i", 0.2033, 0.3579, 0.7003], ["S", "2i", 0.2678, 0.916, 0.8605]]}}, "values": {"formation_energy_eV_per_atom": -0.138, "energy_above_hull_meV_per_atom": 417, "cohesive_energy_eV_per_atom": 4.7, "band_gap_eV": 1.91, "gap_is_direct": false, "least_direct_gap_eV": 2.0, "density_g_per_cm3": 1.68, "volume_Å3_per_atom": 9.61, "magnetic_order": "none", "covalent_groups_of_non_metals_per_formula_unit": {"C7H7NO3S": 1}, "dimensions_of_bonding": 0, "is_polar": false, "nearest_neighbours_Å": {"C–H": 1.08, "O–N": 1.23, "C–C": 1.38, "O–S": 1.5}, "neighbours": {"C1, C3, C5 and C6": "1 H at 1.08 Å and 2 C at 1.38 to 1.39 Å (C–C–C 118 to 119°)", "C2": "2 C at 1.39 Å and 1 N at 1.46 Å", "C4": "2 C at 1.39 Å (122° apart) and 1 S at 1.80 Å", "C7": "3 H at 1.09 Å and 1 S at 1.80 Å", "H1, H2, H3, H4, H5, H6 and H7": "1 C at 1.08 to 1.09 Å", "O1 and O2": "1 N at 1.23 Å", "O3": "1 S at 1.50 Å", "N": "2 O at 1.23 Å (124° apart) and 1 C at 1.46 Å", "S": "1 O at 1.50 Å and 2 C at 1.80 Å"}, "lowest_mixture_of_other_formulas": [{"formula": "C", "share_of_atoms": 0.368}, {"formula": "(NH4)2SO4", "space_group": "Pna2_1", "share_of_atoms": 0.296, "formation_energy_eV_per_atom": -0.92, "structure_is_from": "the Materials Project"}, {"formula": "H2O", "space_group": "R-3", "share_of_atoms": 0.237, "formation_energy_eV_per_atom": -1.067, "structure_is_from": "the Materials Project"}, {"formula": "(NH4)2S5", "space_group": "P2_1/c", "share_of_atoms": 0.099, "formation_energy_eV_per_atom": -0.3, "structure_is_from": "the Materials Project"}], "energy_above_that_mixture_meV_per_atom": 417}, "measured": ["Measured at 120 K: a = 6.152 Å, b = 7.855 Å, c = 7.994 Å, α = 83.68°, β = 89.32° and γ = 88.43° (Glidewell et al., Acta Crystallographica C, 2004; COD 2013864). The relaxed volume is 4.8% smaller. In the measured cell, the relaxed fractional coordinates put every atom but H within 0.07 Å of its measured place, and every H within 0.20 Å. A measured place of H is often rough, above all where it was found with X-rays, which hardly see H and put it too near the atom that it is bonded to.", "Measured: volume 10.10 Å³/atom (120 K, diffraction)."], "notes_on_the_results": {"notes": ["DFT reaches this structure both by itself and after a learned potential has taken the relaxation's first steps. No distortion of lower symmetry was looked for, except any that an order of spins or orbitals brings, so the crystal may be unstable against one.", "The strongest bonds, judged by their lengths, form separate C₇H₇O₃NS groups, and the shortest contact between those is H–H at 2.13 Å. Between atoms other than H it is O–N at 3.05 Å.", "No moments survive from a start with parallel spins.", "The band gap is indirect, from a point near k = (0.1, 0.16, −0.35) to a point near k = (−0.4, 0.33, 0.3). The least direct gap lies at a point near k = (0.29, 0.3, −0.31). Here k is in the reciprocal axes of the conventional cell.", "In our tests on crystals of molecules, so narrow a gap in r²SCAN+rVV10 was typically 25 to 40% narrower than HSE06's, which may itself be too narrow."]}, "run_times": {"relaxation_and_ground_state": ["The learned potential PET-MAD, first guess at the structure, which DFT may not use (38 atoms): 20 s on 4 vCPUs (Intel Xeon).", "r²SCAN+rVV10 single point, 2 runs (38 atoms, 24 k-points, spin-polarised): 8 to 9 s each on 16 vCPUs (AMD EPYC).", "r²SCAN+rVV10 relaxation, 5 runs (38 atoms): from 9 s (36 k-points, 2 steps) to 25 s (24 k-points, 15 steps) on 16 vCPUs (AMD EPYC), summing to 85 s.", "r²SCAN+rVV10 single point with band energies, 3 runs (38 atoms, 36 k-points): from 8 s (bands at 30 k-points) to 13 s (bands at 112 k-points) on 16 vCPUs (AMD EPYC), summing to 32 s.", "Together these used 37 vCPU-minutes."]}}